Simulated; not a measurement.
{"formula": "AuZn3", "space_group": "Pmmn", "property": "Mössbauer parameters", "of": {"nucleus": "197Au"}, "method": {"name": "r²SCAN", "program": "dft", "known_error": "Those of linear gold(I) were 11 to 38% too small, and those of square-planar gold(III) up to 1.9 mm/s off, most of all where the measured one is near zero."}, "notes": ["Spin–orbit coupling is left out, which can move the gradients at and beside Au. In our tests it moved some heavy elements' by next to nothing, and Bi's in Bi₂Se₃ by over half.", "The line was fitted to shifts from −1.47 to +2.45 mm/s, so one outside that range may be further off."], "caution": "The crystal's structure or ground state is in some doubt; see the notes after the results.", "values": {"sites": {"Au": {"isomer_shift_mm_per_s": null, "quadrupole_splitting_mm_per_s": -0.32, "Vzz_1e21_V_per_m2": -2.76, "asymmetry": 0.73, "Vzz_axis": "along c"}}}, "structure": {"origin_choice": 2, "cell": {"a": 4.417, "b": 5.578, "c": 4.805}, "sites": [["Au", "2a", 0.25, 0.25, 0.1686], ["Zn", "2b", 0.25, 0.75, 0.1637], ["Zn", "4e", 0.25, 0.0028, 0.6651]], "relaxed_in": "r²SCAN", "starting_structure": "a calculated one from the Open Quantum Materials Database"}, "ground_state": {"method": "r²SCAN", "program": "dft", "energy_above_hull_meV_per_atom": 12, "magnetic_order": "none"}, "notes_on_the_results": {"notes": ["The parameters are for atoms at rest. Velocities are for the γ ray of 77.3 keV. The splitting has the sign of eQVzz, for the ground level's tabulated quadrupole moment Q of +547 mb (Stone, IAEA, INDC(NDS)-0833, 2021).", "At Au the isomer shift comes out as +2.70 mm/s.", "At Au, a coarser mesh of k-points changes the quadrupole splitting by 0.07 mm/s.", "By Löwdin's projections in the DFT code, Au's d orbitals hold 9.76 electrons, and dxy + dx²−y² − (dxz + dyz)/2 − dz² is 0.00, with z along the axis of Vzz. These counts move charge from anions to cations, so they compare only between sites with like neighbours, and to about 0.03 electron. A positive imbalance makes Vzz more positive, but uneven p orbitals, which aren't counted, often outweigh it.", "The isomer shift is against a source in Pt, from the density at the nucleus by a straight line that is fitted to the measured shifts of 12 sites. It misses those by nearly a fifth of their range, so the shift isn't given as a value.", "The remaining notes are on the crystal's structure and ground state.", "The crystal lies 12 meV per atom above another structure of this formula, a measured one (COD 1510324) in space group Pm-3n."]}, "run_times": {"this_property": ["r²SCAN single point with electric field gradients (8 atoms, 3,120 k-points): 1.7 min on 4 vCPUs (Intel Xeon).", "r²SCAN single point with electric field gradients on a coarser k-mesh as a check (8 atoms, 1,584 k-points): 36 s on 4 vCPUs (Intel Xeon).", "r²SCAN single point (8 atoms, 756 k-points): 28 s on 4 vCPUs (AMD EPYC).", "Together these used 11 vCPU-minutes."]}}